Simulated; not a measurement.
{"formula": "La3Ir2CuIn3", "space_group": "P-62m", "property": "relaxed structure and formation energy", "method": {"name": "r²SCAN", "program": "our DFT code", "known_error": "On alloys and other crystals with few anions or none in our tests, it missed measured formation enthalpies by 0.05 eV per atom and volumes by 1.5% on average. Its competing phases and elements may have used one too. Put on one zero, their energies agreed within 0.13 meV per atom in nine of ten, but about one magnetic run in fifty ended in another state."}, "notes": ["A learned potential took the relaxation's first steps, and DFT finished it. No distortion of lower symmetry was looked for, except any that an order of spins or orbitals brings, so the crystal may be unstable against one.", "The values with spin–orbit coupling rest on a further run, with no atom moved. All the others leave it out. In our tests on six compounds, our DFT code and VASP differed by 0.01 eV per atom on average in the coupling's effect on the formation energy.", "The hull is built from a list of measured and predicted phases of these elements, in the same method. Most of those were relaxed by a learned potential and then loosely by DFT, which in a few left the potential's cell as it was.", "In our tests the cohesive energies of 22 transition metals missed by 0.4 eV per atom on average, and a compound carries its elements' errors in proportion.", "The states at the Fermi level are averaged over about 0.1 eV.", "The formation energy is relative to double hcp La, fcc Ir, fcc Cu and tetragonal In.", "Our list of phases has no other structure of this formula, so none was compared."], "structure": {"cell": {"a": 7.585, "c": 4.178}, "sites": [["La", "3f", 0.4205, 0, 0], ["Ir", "2d", "1/3", "2/3", 0.5], ["Cu", "1a", 0, 0, 0], ["In", "3g", 0.7588, 0, 0.5]], "relaxed_in": "r²SCAN", "before_relaxation": {"source": "a guess, made by putting other elements into another crystal's structure, and relaxing or resizing it with learned potentials", "space_group": "P-62m", "cell": {"a": 7.63, "c": 4.119}, "sites": [["La", "3f", 0.4244, 0, 0], ["Ir", "2d", "1/3", "2/3", 0.5], ["Cu", "1a", 0, 0, 0], ["In", "3g", 0.7603, 0, 0.5]]}}, "values": {"formation_energy_eV_per_atom": -0.687, "energy_above_hull_meV_per_atom": 0, "cohesive_energy_eV_per_atom": 4.81, "band_gap_eV": 0.0, "states_at_fermi_level_per_eV_per_atom": 0.64, "unenhanced_sommerfeld_coefficient_mJ_per_K2_per_mol_of_atoms": 1.51, "density_g_per_cm3": 9.65, "volume_Å3_per_atom": 23.13, "magnetic_order": "none", "formation_energy_with_spin_orbit_eV_per_atom": -0.676, "band_gap_with_spin_orbit_eV": 0.0, "states_at_fermi_level_with_spin_orbit_per_eV_per_atom": 0.64, "dimensions_of_bonding": 3, "is_polar": false, "nearest_neighbours_Å": {"Cu–In": 2.78, "Ir–In": 2.94, "La–Ir": 3.09}, "neighbours": {"La": "4 Ir at 3.09 Å, 1 Cu at 3.19 Å, 6 In (2 at 3.31 and 4 at 3.47 Å) and 4 La at 3.93 Å", "Ir": "3 In at 2.94 Å and 6 La at 3.09 Å", "Cu": "6 In at 2.78 Å and 3 La at 3.19 Å", "In": "2 Cu at 2.78 Å, 2 Ir at 2.94 Å, 2 In at 3.17 Å and 6 La (2 at 3.31 and 4 at 3.47 Å)"}, "lowest_mixture_of_other_formulas": [{"formula": "LaIrIn", "space_group": "Pnma", "share_of_atoms": 0.518, "formation_energy_eV_per_atom": -0.775, "structure_is_from": "Alexandria"}, {"formula": "La11Ir4In9", "space_group": "Cmmm", "share_of_atoms": 0.237, "formation_energy_eV_per_atom": -0.75, "structure_is_from": "Alexandria"}, {"formula": "LaCu5In", "space_group": "Pnnm", "share_of_atoms": 0.156, "formation_energy_eV_per_atom": -0.233, "structure_is_from": "the Materials Project"}, {"formula": "La3IrIn5", "space_group": "P-62m", "share_of_atoms": 0.089, "formation_energy_eV_per_atom": -0.72, "structure_is_by_analogy": true}], "energy_above_that_mixture_meV_per_atom": -7}, "notes_on_the_results": {"notes": ["The relaxed crystal is itself among the listed phases, one built by analogy with a form of La₃Pt₂CuIn₃.", "No lower state came from starting with parallel or opposed spins."]}, "run_times": {"relaxation_and_ground_state": ["The learned potential PET-MAD, first guess at the structure, which DFT may not use (9 atoms): 8 s on 4 vCPUs (AMD EPYC).", "Our DFT code, r²SCAN single point, 9 runs (9 atoms): from 15 s (250 k-points, light settings) to 37 s (588 k-points) on 4 vCPUs (AMD EPYC), summing to 3.6 min.", "Our DFT code, r²SCAN single point, 3 runs (18 atoms, spin-polarised, light settings): from 23 s (5×5×5 k-mesh) to 43 s (162 k-points) on 16 vCPUs (AMD EPYC), summing to 99 s.", "Our DFT code, r²SCAN relaxation (9 atoms, 225 k-points, 5 steps): 33 s on 4 vCPUs (AMD EPYC).", "Our DFT code, r²SCAN single point with band energies (9 atoms, 270 k-points, bands at 120 k-points): 16 s on 16 vCPUs (AMD EPYC).", "Our DFT code, r²SCAN single point with density of states (9 atoms, 112 k-points, 896-point k-mesh for the density of states): 32 s on 4 vCPUs (AMD EPYC).", "Our DFT code, r²SCAN+SOC single point with density of states (9 atoms, 112 k-points, 896-point k-mesh for the density of states): 39 s on 16 vCPUs (AMD EPYC).", "Together these used 60 vCPU-minutes."]}}